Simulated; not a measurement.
{"formula": "AgBiZnF6", "space_group": "P-31c", "property": "refractive index and optical absorption", "method": {"name": "r²SCAN by independent particles, moved to HSE06's gap, without excitons, local fields, phonons or spin–orbit coupling", "program": "dft", "known_error": "In our tests on 54 crystals with direct gaps over 1.2 eV, it missed the refractive index measured below the gap by 3% on average, while Abbe numbers were about a quarter too high, and absorption near the edge was often only half the measured."}, "notes": ["If p, d or f levels of Bi form a band edge, spin–orbit coupling mixes them, which can brighten a weak or forbidden transition, though not one that parity forbids, and can shrink the spread between polarisations.", "The onsets share the error of HSE06's gap. In our tests on 56 compounds of Tl, Pb or Bi, HSE06 without spin–orbit coupling missed the measured gap by 0.5 eV on average, and was usually too wide.", "The remaining notes are on the crystal's structure and ground state.", "r²SCAN puts Cu's and Ag's filled d levels too high, so such a compound's gap is typically 1 to 2 eV too narrow, and can close.", "With spin–orbit coupling a gap in r²SCAN is usually too narrow, so it needn't be nearer the real one than the gap without."], "caution": "Some of these results are doubtful; see the notes after them.", "structure": {"cell": {"a": 5.835, "c": 9.334}, "sites": [["Ag", "2b", 0, 0, 0], ["Bi", "2c", "1/3", "2/3", 0.25], ["Zn", "2d", "2/3", "1/3", 0.25], ["F", "12i", 0.0307, 0.3795, 0.6336]], "relaxed_in": "r²SCAN", "starting_structure": "a calculated one from the Alexandria database"}, "values": {"refractive_index_at_long_wavelengths": 1.65, "electronic_permittivity": 2.73, "refractive_index_at_589_nm": 1.68, "refractive_index_at_589_nm_by_polarisation": {"across c": 1.69, "along c": 1.64}, "birefringence_at_long_wavelengths": 0.056, "birefringence_at_589_nm": 0.058, "abbe_number": 40, "onset_of_direct_absorption_at_1_per_μm_eV": 5.03, "onset_above_band_gap_eV": 0.44, "onset_of_direct_absorption_at_10_per_μm_eV": 5.47, "direct_absorption_at_589_nm_per_μm": 0, "efficiency_of_an_ideal_solar_cell_0.5_μm_thick_by_direct_absorption_percent": 0.0}, "ground_state": {"method": "r²SCAN", "program": "dft", "energy_above_hull_meV_per_atom": 95, "magnetic_order": "none"}, "notes_on_the_results": {"notes": ["Every transition is moved up by 1.43 eV, which makes the least direct gap 4.62 eV, as in HSE06. The band gap in HSE06 is 4.59 eV, and without phonons nothing is absorbed between the two.", "The transition across r²SCAN's least direct gap, at Γ, is forbidden or nearly so: its Kane energy 2|p|²/m is under 0.01 eV. The first transition at that point whose mean Kane energy is 1 eV or more lies 1.53 eV higher.", "Direct absorption that is under 1 per μm, but can still matter in a thick piece, begins at the least direct gap of 4.62 eV.", "Some polarisation reaches 1 per μm at 4.89 eV, and at 5.11 eV all of them do, a spread of 0.21 eV. By axis, it is first reached at 5.11 eV across c and 4.89 eV along c.", "Up to 12 eV, the mean ε₂, smoothed, has peaks of 0.71 at 5.5 eV, 3.4 at 6.9 eV, 2.5 at 8.5 eV and 2.1 at 10.7 eV.", "Spin–orbit coupling, which is left out, narrows the least direct gap by 0.50 eV, and may move the onsets by as much."]}, "run_times": {"this_property": ["HSE06 single point (18 atoms, 32 k-points): 17 s on 16 vCPUs (AMD EPYC).", "r²SCAN single point with independent-particle optics, 2 runs (18 atoms, 75 k-points): 16 s (1 k-point for the optics, 30 empty bands) and 11 min (58 empty bands) on 4 vCPUs (AMD EPYC).", "Together these used 51 vCPU-minutes."]}}